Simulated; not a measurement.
{"formula": "La3Pt2", "space_group": "R-3", "property": "optical response and colour of a metal", "method": {"name": "r²SCAN", "program": "dft", "known_error": "In our tests on 21 metals, its reflectance near 633 nm missed the measured one by 4 percentage points in the median, but by 19 to 28 in copper, TiN and AuAl₂, and in an earlier test by 38 in VN."}, "notes": ["The spectrum is that of independent particles, without local fields or spin–orbit coupling. The free electrons' damping isn't calculated, but taken as 0.1 eV. The transitions between bands are smeared by 0.1 eV, and their lifetimes, which would smooth peaks and dips, are left out.", "A reflectance is a flat surface's at normal incidence, and the colour is that of its mirror reflection in daylight. They and ε are means over polarisations. The film is free-standing and has that mean ε, and the sunlight is AM1.5G. The sphere is far smaller than the wavelength, and a value for a range is a mean over photon energy. The dip is the lowest clear local minimum from 390 to 750 nm, and its place is only rough.", "r²SCAN misplaces the f levels of La, so the transitions from or to them are unreliable.", "The lowest plasmon is taken as the first energy at which ε₁ rises through zero with an ε₂ under 2, or under 5 if that zero is sharp. The strongest peak of energy loss can lie far higher. Over 8 eV ε₁ often grazes zero, so the plasmon can be many eV wide, and another zero could have counted. Its energy hasn't been tested against measurement."], "structure": {"cell": {"a": 9.126, "c": 17.44}, "sites": [["La", "3a", 0, 0, 0], ["La", "6c", 0, 0, 0.1988], ["La", "18f", 0.0143, 0.2627, 0.5913], ["Pt", "18f", 0.0171, 0.6141, 0.5716]], "relaxed_in": "r²SCAN", "starting_structure": "a calculated one from the Materials Project"}, "values": {"unscreened_plasma_energy_of_free_electrons_eV": 2.11, "polarisation_of_plasmon_and_onset": "none, as they are those of the mean ε", "lowest_plasmon_eV": 11.49, "interband_onset_eV": null, "reflectance_percent": {"450 nm": 39, "550 nm": 56, "633 nm": 63, "650 nm": 64}, "permittivity_at_633_nm": {"ε1": -8.6, "ε2": 13}, "dip_in_reflectance": {"wavelength_nm": 410, "reflectance_percent": 33}, "interband_ε2": {"0.5 eV": 101, "0.75 eV": 59, "1 eV": 43, "1.25 eV": 34, "1.5 eV": 26, "2 eV": 13, "3 eV": 7.5, "5 eV": 7.8}, "plasmonic_quality_−ε1/ε2_at_633_nm": 0.64, "colour_CIELAB": {"L*": 79, "a*": 0, "b*": 18, "C*": 18}, "sunlight_absorbed_by_an_opaque_piece_percent": 39, "daylight_through_a_10_nm_film_percent": 37, "width_of_hyperbolic_range_eV": 0.0, "absorption_of_a_small_sphere_in_water_um2_per_um3": {"400 to 700 nm": 25, "700 to 1350 nm": 4.6}, "mean_interband_ε2_from_800_to_2500_nm": 48}, "ground_state": {"method": "r²SCAN", "program": "dft", "energy_above_hull_meV_per_atom": 11, "magnetic_order": "none"}, "notes_on_the_results": {"notes": ["The mean ε₁ first rises through zero at 2.81 eV, but with an ε₂ of 7.5 that is too damped to count as a plasmon. The lowest zero that is sharp, or has little loss, is the plasmon at 11.49 eV.", "Up to 8 eV, the mean ε₂ of the transitions between bands has a local peak of 12 at 4.0 eV. It is already over 1 at 0.3 eV, the lowest energy that is looked at, so no onset is given. A clear window, in which it stays under 1 just above the plasmon, is looked for only where the plasmon lies under 5 eV.", "Between 0.5 and 5 eV, a small sphere of it in water absorbs with its most prominent peak at 2.56 eV, where its cross-section for each volume is 34 μm² per μm³ and ε is −2.4 + 7.1i for the polarisation that absorbs most. By 5 eV that cross-section has risen further, to 67. The sphere's plasmon needs ε₁ near −3.5 and a small ε₂.", "From 3.69 eV to 4.13 eV, ε₁ is negative for one polarisation and positive for another, and that is the widest of several such stretches. But to count as hyperbolic it has to be larger in size than ε₂ in both, and no such range is 0.05 eV wide. Within that stretch it comes nearest at 3.99 eV, where ε is 1.3 + 12i across c and −1.2 + 11i along c."]}, "run_times": {"this_property": ["r²SCAN single point with independent-particle optics (15 atoms, 162 k-points, 252 empty bands): 36 min on 16 vCPUs (AMD EPYC)."]}}